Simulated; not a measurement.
{"series": "Guests put into the same voids of amorphous Ta₄N, in which only the guest changes", "guest": "Hf", "host": "amorphous Ta₄N", "what": "One extra Hf atom, put in turn into each cell's roomiest void and the roomiest that lies 4.5 Å or more from that, and the lowest way that was found out of the place in which it comes to rest. That can be the site of a host atom, which it has pushed away. These are single hops, often uphill or with neighbours moving too, and not a path across the film.", "method": "Plane-wave PAW DFT in our DFT code, in neutral cells at the host's own lattice, with a Gaussian smearing of 0.1 eV and no vibrational terms. r²SCAN relaxed the atoms to about 0.025 eV/Å, and ran climbing-image elastic bands to 0.06, at the one k-point (¼, ¼, ¼) and without the program's default test that a top has only one unstable direction. Its energies are single points with a search for lower electronic states, on a shifted 2×2×2 mesh, with a smooth cutoff centred on 510 eV, and are extrapolated to no smearing. PBEsol and RPBE have the same structures, scaled to the host's volume in that functional, with no relaxation or search of their own, so a very low barrier can come out negative. They start from r²SCAN's state, or for a foreign guest from V to Ni afresh, with a moment on it.", "search": "The learned potential PET-MAD-S 1.6 let the guest fall, up to six times, to any lower state that it found within 2 Å or behind a barrier under 0.3 eV. It then pulled it in up to 16 directions until it rested in a well 2 Å or more away, and relaxed up to six of those paths. r²SCAN ran up to four of the lowest. From r²SCAN's start, another learned potential then made bands to up to 32 points around the guest, and r²SCAN ran up to three of the lowest. Where r²SCAN met a lower start, both searches proposed again from there, for up to six rounds in all. r²SCAN's lowest band from the last start that moves the guest 1.8 Å or more is given, with any that ends in a well preferred. In 1 of the voids a like guest's result pointed to a much lower path or site, so its path, or its whole structure with this guest in its place, was tried too, with more rounds from any lower start. ", "definitions": "The solution energy is the cell's with the guest, less the host's and that of an atom of the guest's element. Where the host relaxed to a lower state once the guest was taken out, that state is the reference (host_settled_by_eV). The barrier is the path's top over its start, and the top over the element is the sum of those two. Any settling of the glass along the path counts in its top and end. An element's reference is its crystal, relaxed in each functional: hexagonal close-packed Hf. A rate is (kT/h) exp(−barrier/kT), with that prefactor assumed, for a guest that is already at the start. It ignores the hop back, and so is no rate of diffusion. Neighbours lie within 0.45 Å of the sum of the two covalent radii. Charges and volumes are Bader's, and are null where the program warned of unstable basins at or beside the guest, and for Be, whose charges proved erratic. Moments are Hirshfeld's, and in a host that is otherwise no magnet a small one on the cell alone may be an artefact. atoms_near lists those within 3.6 Å of the guest, by their x, y and z from it in Å. band is at the one k-point, and gives each image's distance of the guest from its start in Å, and its energy in eV. Of the other bands, an unfinished one was usually stopped as too high, so its top is no saddle, and one to no well ends under 0.05 eV below its top. band's_warnings are the program's own codes. estimated_change_at_a_relaxed_volume_eV comes from the pressures and the bulk modulus, and isn't included in any value.", "lab_check": "This missed its check. It rests on three loose measurements of Cu's activation energy, with a mark of 25% on average. The last probably includes the energy of solution, and our mean top over the element is 58% under it. We found no value that we could use for amorphous Ta–N, Ta–Si–N, Ti–Si–N, W–N or a carbide. In 32 scored cases in metallic glasses the same barrier was on average 53% off, and too low in all. So these single hops' barriers and rates shouldn't be taken for those of long-range diffusion. No solution energy was checked.", "known_errors": "Sites differ, so in nitrides and carbides a case's mean solution energy has a standard error of about 0.24 eV (34% of its typical size), and its mean barrier one of 0.23 eV (18%). In other hosts those are 0.16 eV (26%) and 0.18 eV (16%). A missed path leaves a barrier too high, and a missed site leaves a solution energy too high and usually its barrier too low. A settling of the glass that no run exposed counts as binding, and leaves a solution energy too low. The later rounds of the search lowered the first round's top by over 0.1 eV in 161 of 791 voids. In 5% of hops the motion across the top is chiefly the host's, so the barrier of the guest's own step may differ. In 15 cases, a search twice as hard from another seed moved 90 solution energies by a mean of 0.24 eV (31% of their mean size): 22 down and 14 up by over 0.1 eV, and at worst by 2.0. It moved 88 barriers by a mean of 0.29 eV (22% of their mean size): 22 down and 24 up by over 0.1 eV, and at worst by 2.5. It moved those 15 cases' mean barriers by a mean of 0.16 eV (12% of their mean size). Going from the one k-point to the mesh moved 1309 barriers of voids and vacancies by a mean of 0.05 eV (5% of their mean size), and a 3×3×3 mesh then moved 16 voids' barriers by a mean of 0.02 eV (1% of their mean size). VASP's r²SCAN, on the same structures, differed from 23 barriers by a mean of 0.005 eV (0.5% of their mean size). The test of a top's order left 13 voids' barriers unchanged, 12 of them in metallic glasses. Three more, in trial cells of nitrides, gave no comparison, as the repeat found a lower start. No larger cell was tried.", "the_host": {"cells": "3 periodic cells with no surface, chosen from four or five for a low energy and no strong Bragg peak, though so small a cell can be partly ordered or demixed. Learned potentials quenched them from the melt (NEP89, under 1 GPa, at about 200 K/ps; PET-MAD-S 1.6 at about 300 K/ps), with springs to keep hot anions from pairing. The learned PET-MAD-S 1.6 annealed each briefly and kept whichever of 650 or more local disturbances, swaps of unlike atoms among them, lowered it, and r²SCAN relaxed it to about zero stress. Such a glass can still settle further, and a deposited film can be more porous, less pure or crystalline.", "atoms_in_a_cell": {"N": 20, "Ta": 80}, "in_r²SCAN_without_spin": {"density_g_cm3": 15.5, "one_cell's_rough_bulk_modulus_GPa": 220, "states_at_the_Fermi_level_per_eV_and_atom": 0.56, "mean_Bader_charges_e": {"N": -1.79, "Ta": 0.45}}}, "over_the_voids": {"solution_energy_eV": {"count": 6, "mean": {"r²SCAN": 0.03, "PBEsol": -0.02, "RPBE": 0.14}, "r²SCAN's_range": [-0.55, 0.91], "r²SCAN's_standard_error": 0.23, "methods'_agreement_beyond_0.05_eV": {"on_each_member's_sign": {"agree": 5, "disagree": 1}, "on_each_pair's_order": {"agree": 14, "disagree": 0, "too_close_to_tell": 1}}}, "barrier_eV": {"count": 6, "mean": {"r²SCAN": 2.44, "PBEsol": 2.36, "RPBE": 2.26}, "r²SCAN's_range": [1.59, 3.07], "r²SCAN's_standard_error": 0.24, "methods'_agreement_beyond_0.05_eV": {"on_each_member's_sign": {"agree": 6, "disagree": 0}, "on_each_pair's_order": {"agree": 14, "disagree": 0, "too_close_to_tell": 1}}}, "top_over_the_element_eV": {"count": 6, "mean": {"r²SCAN": 2.48, "PBEsol": 2.33, "RPBE": 2.4}, "r²SCAN's_range": [1.49, 3.98], "r²SCAN's_standard_error": 0.34, "methods'_agreement_beyond_0.05_eV": {"on_each_member's_sign": {"agree": 6, "disagree": 0}, "on_each_pair's_order": {"agree": 14, "disagree": 0, "too_close_to_tell": 1}}}}, "voids": [{"cell": 1, "solution_energy_eV": {"r²SCAN": -0.38, "PBEsol": -0.39, "RPBE": -0.25}, "barrier_eV": {"r²SCAN": 1.87, "PBEsol": 1.78, "RPBE": 1.74}, "top_over_the_element_eV": {"r²SCAN": 1.49, "PBEsol": 1.39, "RPBE": 1.49}, "end_over_start_eV": {"r²SCAN": 0.74, "PBEsol": 0.66, "RPBE": 0.79}, "log10_of_the_hop's_rate_per_s": {"100 °C": {"r²SCAN": -12.4, "PBEsol": -11.2, "RPBE": -10.6, "spread": 1.8}, "400 °C": {"r²SCAN": -0.9, "PBEsol": -0.2, "RPBE": 0.2, "spread": 1.1}}, "in_r²SCAN": {"start's_distance_from_the_void_Å": 0.8, "at_the_start": {"neighbours": {"N": {"count": 2, "shortest_Å": 2.26, "mean_Å": 2.26}, "Ta": {"count": 12, "shortest_Å": 2.7, "mean_Å": 3.06}}, "charge_e": 1.05, "volume_Å³": 14.3, "moment_μB": 0.0, "atoms_near": "N -1.63 1.14 1.07; N 0.99 -0.02 -2.04; Ta -1.07 -2.30 0.93; Ta -1.14 2.51 -0.38; Ta -1.05 0.23 -2.60; Ta 2.73 -0.34 -0.73; Ta 1.62 2.25 0.73; N 1.06 0.92 2.56; Ta -3.01 0.24 -0.28; Ta 1.34 -1.19 2.55; Ta 0.70 -2.11 -2.25; Ta -1.11 0.35 2.96; Ta 1.34 2.11 -2.14; Ta 1.75 -2.80 0.19; N -0.71 -1.81 2.94; Ta -2.13 -2.24 -1.80"}, "host_atoms_displaced_over_1_Å_at_the_start": {"N": 1}, "rise_in_the_cell's_pressure_on_insertion_GPa": 2.63, "estimated_change_at_a_relaxed_volume_eV": {"solution_energy": -0.15, "barrier": -0.07}, "at_the_top": {"neighbours": {"N": {"count": 2, "shortest_Å": 2.22, "mean_Å": 2.34}, "Ta": {"count": 12, "shortest_Å": 2.72, "mean_Å": 3.11}}, "charge_e": 1.04, "volume_Å³": 15.3, "moment_μB": 0.0, "atoms_near": "N 0.25 0.04 -2.21; N 0.44 0.79 2.28; Ta 0.87 2.48 0.72; Ta -1.69 -2.18 0.68; Ta 2.27 -0.02 -1.88; Ta 1.26 -2.67 -0.02; Ta 0.68 -1.33 2.57; Ta -1.93 2.25 -0.17; Ta -1.76 0.08 -2.56; Ta 0.38 2.26 -2.17; Ta 0.00 -2.15 -2.32; Ta -1.89 0.34 2.52; Ta -3.46 -0.17 -0.38; N -1.37 -1.80 2.77"}, "moving_most_across_the_top": "Ta, 2.9 Å from the guest", "at_the_end": {"neighbours": {"N": {"count": 1, "shortest_Å": 2.22, "mean_Å": 2.22}, "Ta": {"count": 13, "shortest_Å": 2.75, "mean_Å": 3.21}}, "charge_e": 1.23, "volume_Å³": 15.3, "moment_μB": 0.0}, "jump_Å": 2.36, "neighbours_left_behind": 5, "other_atoms_that_moved_over_1_Å": ["Ta 2.4", "Ta 1.7", "Ta 1.4", "N 1.1"], "band": [[0.0, 0.0], [0.2, 0.58], [0.3, 0.65], [0.6, 1.05], [0.7, 1.75], [1.0, 1.52], [1.2, 0.81], [1.2, 0.51], [1.8, 0.66], [2.3, 0.65], [2.4, 0.82]], "band's_warnings": ["neb_end_point"], "other_bands'_tops_eV": ["3.50 (unfinished)", "4.01 (unfinished)", "2.70 (unfinished)"], "moved_with_spin": false, "rise_in_the_cell's_pressure_from_start_to_top_GPa": 0.52}}, {"cell": 1, "solution_energy_eV": {"r²SCAN": -0.55, "PBEsol": -0.63, "RPBE": -0.39}, "barrier_eV": {"r²SCAN": 2.84, "PBEsol": 2.76, "RPBE": 2.63}, "top_over_the_element_eV": {"r²SCAN": 2.29, "PBEsol": 2.13, "RPBE": 2.24}, "end_over_start_eV": {"r²SCAN": 2.13, "PBEsol": 2.08, "RPBE": 1.96}, "log10_of_the_hop's_rate_per_s": {"100 °C": {"r²SCAN": -25.4, "PBEsol": -24.4, "RPBE": -22.6, "spread": 2.8}, "400 °C": {"r²SCAN": -8.1, "PBEsol": -7.5, "RPBE": -6.5, "spread": 1.6}}, "in_r²SCAN": {"start's_distance_from_the_void_Å": 0.9, "at_the_start": {"neighbours": {"N": {"count": 1, "shortest_Å": 2.49, "mean_Å": 2.49}, "Ta": {"count": 13, "shortest_Å": 2.74, "mean_Å": 3.09}}, "charge_e": 0.95, "volume_Å³": 15.3, "moment_μB": 0.0, "atoms_near": "N -0.26 -2.47 0.13; Ta -2.04 1.84 0.06; Ta 1.82 0.42 -2.14; Ta 1.34 0.18 2.52; Ta -2.34 -1.67 0.26; Ta 2.07 -2.04 -0.24; Ta -1.78 0.16 2.45; Ta 1.67 2.61 -0.15; Ta -0.57 2.03 -2.29; Ta -0.13 -2.40 -1.99; Ta 3.17 0.36 0.43; Ta -0.24 -2.41 2.25; Ta -2.96 -0.02 -1.87; N 1.91 -1.82 -2.34; Ta -0.29 2.98 1.94"}, "host_atoms_displaced_over_1_Å_at_the_start": {"N": 1, "Ta": 2}, "rise_in_the_cell's_pressure_on_insertion_GPa": 1.82, "estimated_change_at_a_relaxed_volume_eV": {"solution_energy": -0.07, "barrier": -0.09}, "at_the_top": {"neighbours": {"N": {"count": 2, "shortest_Å": 2.17, "mean_Å": 2.29}, "Ta": {"count": 11, "shortest_Å": 2.72, "mean_Å": 3.12}}, "charge_e": 1.2, "volume_Å³": 15.5, "moment_μB": 0.0, "atoms_near": "N -1.57 -1.49 0.09; N 0.52 -0.53 -2.29; Ta 2.10 1.63 0.55; Ta -1.43 -1.32 -2.08; Ta 0.66 1.76 -2.15; Ta 0.09 1.43 2.49; Ta -1.46 -1.30 2.31; Ta 1.46 -1.03 2.48; Ta 2.92 -0.89 0.06; Ta -3.15 -0.13 0.14; Ta -0.26 -3.20 0.32"}, "moving_most_across_the_top": "the guest", "at_the_end": {"neighbours": {"N": {"count": 2, "shortest_Å": 2.14, "mean_Å": 2.17}, "Ta": {"count": 13, "shortest_Å": 2.76, "mean_Å": 3.16}}, "charge_e": 1.26, "volume_Å³": 14.4, "moment_μB": 0.0}, "jump_Å": 2.68, "neighbours_left_behind": 6, "other_atoms_that_moved_over_1_Å": ["Ta 2.5", "Ta 2.1", "N 1.1"], "band": [[0.0, 0.0], [0.2, 0.29], [0.4, 0.29], [0.5, 0.18], [0.5, 0.34], [0.5, 0.48], [1.0, 1.29], [1.3, 2.25], [1.7, 2.73], [2.2, 2.42], [2.7, 2.13]], "other_bands'_tops_eV": ["4.72 (unfinished)", "5.85 (unfinished)"], "moved_with_spin": false, "rise_in_the_cell's_pressure_from_start_to_top_GPa": 0.9}}, {"cell": 2, "solution_energy_eV": {"r²SCAN": 0.11, "PBEsol": -0.07, "RPBE": 0.18}, "barrier_eV": {"r²SCAN": 2.49, "PBEsol": 2.44, "RPBE": 2.33}, "top_over_the_element_eV": {"r²SCAN": 2.6, "PBEsol": 2.36, "RPBE": 2.51}, "end_over_start_eV": {"r²SCAN": -0.17, "PBEsol": 0.03, "RPBE": -0.2}, "log10_of_the_hop's_rate_per_s": {"100 °C": {"r²SCAN": -20.8, "PBEsol": -20.0, "RPBE": -18.6, "spread": 2.2}, "400 °C": {"r²SCAN": -5.5, "PBEsol": -5.1, "RPBE": -4.3, "spread": 1.2}}, "in_r²SCAN": {"start's_distance_from_the_void_Å": 0.2, "at_the_start": {"neighbours": {"N": {"count": 4, "shortest_Å": 2.16, "mean_Å": 2.31}, "Ta": {"count": 12, "shortest_Å": 2.72, "mean_Å": 3.15}}, "charge_e": 1.31, "volume_Å³": 13.2, "moment_μB": 0.0, "atoms_near": "N -1.78 -0.06 -1.22; N -0.47 1.73 1.24; N 0.96 -0.19 -2.16; N 2.03 0.90 1.21; Ta 2.31 1.02 -1.03; Ta -0.19 2.72 -0.54; Ta -1.93 -2.06 -0.32; Ta 2.01 -1.08 1.73; Ta 1.42 -2.12 -1.32; Ta -2.42 0.85 1.30; Ta 0.56 1.04 3.02; Ta -0.75 -1.10 -2.97; Ta -0.96 -1.33 2.89; N -2.78 -1.24 1.68; Ta -2.14 1.78 -2.24"}, "host_atoms_displaced_over_1_Å_at_the_start": {"N": 1}, "rise_in_the_cell's_pressure_on_insertion_GPa": 2.44, "estimated_change_at_a_relaxed_volume_eV": {"solution_energy": -0.14, "barrier": -0.11}, "at_the_top": {"neighbours": {"N": {"count": 2, "shortest_Å": 2.1, "mean_Å": 2.14}, "Ta": {"count": 12, "shortest_Å": 2.67, "mean_Å": 3.11}}, "charge_e": 1.06, "volume_Å³": 14.5, "moment_μB": 0.0, "atoms_near": "N -1.21 0.95 1.42; N 2.15 0.00 -0.34; Ta 1.37 -1.32 -1.87; Ta -0.95 -1.67 1.97; Ta 1.48 2.02 -1.18; Ta -1.53 2.30 -0.34; Ta 2.11 -1.70 1.00; Ta -2.87 -0.19 0.46; Ta 0.44 2.61 1.58; Ta -1.73 -2.51 -0.87; Ta -2.29 -0.21 -2.43; Ta 2.96 1.08 1.28; N -0.43 2.94 -1.93"}, "moving_most_across_the_top": "N, 2.1 Å from the guest", "at_the_end": {"neighbours": {"N": {"count": 3, "shortest_Å": 2.13, "mean_Å": 2.33}, "Ta": {"count": 12, "shortest_Å": 2.79, "mean_Å": 3.09}}, "charge_e": 1.31, "volume_Å³": 13.9, "moment_μB": 0.0}, "jump_Å": 3.15, "neighbours_left_behind": 9, "other_atoms_that_moved_over_1_Å": ["Ta 2.8", "Ta 2.1"], "band": [[0.0, 0.0], [0.3, 0.85], [0.8, 0.8], [1.4, 1.65], [1.9, 2.15], [1.9, 1.83], [2.3, 2.41], [2.6, 2.19], [2.8, 1.77], [3.0, 0.35], [3.1, -0.3]], "other_bands'_tops_eV": ["2.67", "3.71", "3.71", "3.76", "4.01 (unfinished)", "4.06 (unfinished)", "5.89 (unfinished)"], "moved_with_spin": false, "rise_in_the_cell's_pressure_from_start_to_top_GPa": 0.84}}, {"cell": 2, "solution_energy_eV": {"r²SCAN": 0.48, "PBEsol": 0.49, "RPBE": 0.57}, "barrier_eV": {"r²SCAN": 1.59, "PBEsol": 1.5, "RPBE": 1.45}, "top_over_the_element_eV": {"r²SCAN": 2.08, "PBEsol": 1.99, "RPBE": 2.02}, "end_over_start_eV": {"r²SCAN": 0.87, "PBEsol": 0.68, "RPBE": 0.71}, "log10_of_the_hop's_rate_per_s": {"100 °C": {"r²SCAN": -8.6, "PBEsol": -7.3, "RPBE": -6.7, "spread": 1.9}, "400 °C": {"r²SCAN": 1.2, "PBEsol": 1.9, "RPBE": 2.3, "spread": 1.1}}, "in_r²SCAN": {"start's_distance_from_the_void_Å": 0.4, "at_the_start": {"neighbours": {"Ta": {"count": 12, "shortest_Å": 2.59, "mean_Å": 2.97}}, "charge_e": 0.33, "volume_Å³": 15.9, "moment_μB": 0.0, "atoms_near": "Ta -2.40 -0.62 0.76; Ta 2.06 -0.10 -1.74; Ta -0.81 2.15 1.43; Ta -0.14 -2.36 -1.36; Ta 1.84 -1.89 1.02; Ta 2.25 1.21 1.21; Ta -2.19 1.50 -1.08; Ta 0.75 2.70 -0.70; Ta 0.58 -0.21 2.97; Ta -0.28 1.01 -3.05; Ta -0.93 -2.81 1.84"}, "host_atoms_displaced_over_1_Å_at_the_start": {}, "rise_in_the_cell's_pressure_on_insertion_GPa": 2.64, "estimated_change_at_a_relaxed_volume_eV": {"solution_energy": -0.16, "barrier": -0.07}, "at_the_top": {"neighbours": {"N": {"count": 1, "shortest_Å": 2.6, "mean_Å": 2.6}, "Ta": {"count": 14, "shortest_Å": 2.59, "mean_Å": 3.2}}, "charge_e": 0.84, "volume_Å³": 15.9, "moment_μB": 0.0, "atoms_near": "Ta -0.89 -2.43 -0.14; N 1.02 -1.99 -1.33; Ta 2.25 1.26 -0.51; Ta -0.02 2.89 0.14; Ta 1.14 -1.66 2.18; Ta -1.07 1.38 -2.41; Ta -2.60 1.55 -0.06; Ta -2.50 -0.47 1.80; Ta 1.64 1.43 2.26; Ta 0.00 -1.24 -2.96; Ta -1.26 2.15 2.41; Ta -2.95 -1.14 -1.45"}, "moving_most_across_the_top": "Ta, 2.6 Å from the guest", "at_the_end": {"neighbours": {"N": {"count": 1, "shortest_Å": 2.29, "mean_Å": 2.29}, "Ta": {"count": 13, "shortest_Å": 2.93, "mean_Å": 3.15}}, "charge_e": 1.22, "volume_Å³": 15.5, "moment_μB": 0.0}, "jump_Å": 2.25, "neighbours_left_behind": 6, "other_atoms_that_moved_over_1_Å": ["Ta 2.9", "Ta 1.9"], "band": [[0.0, 0.0], [0.3, 0.28], [0.6, 0.86], [0.8, 1.36], [1.2, 1.66], [1.4, 1.5], [1.5, 1.26], [1.7, 1.04], [1.8, 1.05], [2.0, 1.04], [2.2, 0.94]], "other_bands'_tops_eV": ["5.88 (unfinished)"], "moved_with_spin": false, "rise_in_the_cell's_pressure_from_start_to_top_GPa": 0.56}}, {"cell": 3, "solution_energy_eV": {"r²SCAN": -0.36, "PBEsol": -0.41, "RPBE": -0.12}, "barrier_eV": {"r²SCAN": 2.8, "PBEsol": 2.79, "RPBE": 2.43}, "top_over_the_element_eV": {"r²SCAN": 2.44, "PBEsol": 2.38, "RPBE": 2.31}, "end_over_start_eV": {"r²SCAN": 2.55, "PBEsol": 2.6, "RPBE": 2.17}, "log10_of_the_hop's_rate_per_s": {"100 °C": {"r²SCAN": -25.0, "PBEsol": -24.8, "RPBE": -20.0, "spread": 5.0}, "400 °C": {"r²SCAN": -7.8, "PBEsol": -7.7, "RPBE": -5.1, "spread": 2.7}}, "in_r²SCAN": {"start's_distance_from_the_void_Å": 0.8, "at_the_start": {"neighbours": {"N": {"count": 2, "shortest_Å": 2.15, "mean_Å": 2.17}, "Ta": {"count": 12, "shortest_Å": 2.75, "mean_Å": 3.06}}, "charge_e": 1.23, "volume_Å³": 13.9, "moment_μB": 0.0, "atoms_near": "N 2.09 -0.52 0.04; N -1.06 1.19 -1.49; Ta -1.39 -2.34 0.35; Ta 2.28 1.61 -0.09; Ta -2.18 0.13 1.91; Ta -0.10 1.97 2.15; Ta -0.91 -0.45 -2.80; Ta 1.60 -2.52 0.30; Ta -2.99 0.38 -0.89; Ta 0.81 1.68 -2.53; Ta -1.30 2.95 -0.37; Ta 2.27 -0.67 -2.24; Ta 2.37 -0.20 2.26; Ta -0.21 -1.81 2.80"}, "host_atoms_displaced_over_1_Å_at_the_start": {"N": 2, "Ta": 4}, "rise_in_the_cell's_pressure_on_insertion_GPa": 1.97, "estimated_change_at_a_relaxed_volume_eV": {"solution_energy": -0.08, "barrier": -0.11}, "at_the_top": {"neighbours": {"N": {"count": 2, "shortest_Å": 2.13, "mean_Å": 2.39}, "Ta": {"count": 12, "shortest_Å": 2.72, "mean_Å": 3.13}}, "charge_e": 1.32, "volume_Å³": 14.6, "moment_μB": 0.0, "atoms_near": "N 0.66 -2.01 0.23; N -2.30 -0.15 -1.29; Ta -0.69 0.18 -2.63; Ta -1.71 0.64 2.29; Ta 0.97 1.13 2.56; Ta 0.70 -1.73 2.36; Ta -0.69 2.79 0.99; Ta 0.82 -2.22 -1.96; Ta 0.48 2.42 -1.86; Ta 2.42 0.40 -1.94; Ta 3.01 -0.23 1.08; Ta 2.13 2.44 0.36; Ta -2.81 1.64 -0.32"}, "moving_most_across_the_top": "Ta, 3.2 Å from the guest", "at_the_end": {"neighbours": {"N": {"count": 1, "shortest_Å": 2.09, "mean_Å": 2.09}, "Ta": {"count": 12, "shortest_Å": 2.84, "mean_Å": 3.12}}, "charge_e": 1.27, "volume_Å³": 15.1, "moment_μB": 0.0}, "jump_Å": 2.55, "neighbours_left_behind": 7, "other_atoms_that_moved_over_1_Å": ["Ta 3.1", "Ta 2.2", "Ta 1.2"], "band": [[0.0, 0.0], [0.2, 0.16], [0.3, 0.39], [0.4, 0.71], [0.6, 1.18], [1.1, 1.85], [1.6, 2.44], [2.0, 2.65], [2.2, 2.96], [2.5, 2.63], [2.5, 2.57]], "other_bands'_tops_eV": ["3.32 (unfinished)", "5.36 (unfinished)", "7.12 (unfinished)"], "moved_with_spin": false, "rise_in_the_cell's_pressure_from_start_to_top_GPa": 1.01}}, {"cell": 3, "took_the_site_of_a_host_atom": "Ta", "solution_energy_eV": {"r²SCAN": 0.91, "PBEsol": 0.87, "RPBE": 0.85}, "barrier_eV": {"r²SCAN": 3.07, "PBEsol": 2.88, "RPBE": 2.95}, "top_over_the_element_eV": {"r²SCAN": 3.98, "PBEsol": 3.75, "RPBE": 3.81}, "end_over_start_eV": {"r²SCAN": 0.01, "PBEsol": -0.12, "RPBE": 0.06}, "log10_of_the_hop's_rate_per_s": {"100 °C": {"r²SCAN": -28.6, "PBEsol": -26.0, "RPBE": -27.0, "spread": 2.6}, "400 °C": {"r²SCAN": -9.8, "PBEsol": -8.4, "RPBE": -9.0, "spread": 1.4}}, "in_r²SCAN": {"start's_distance_from_the_void_Å": 1.4, "at_the_start": {"neighbours": {"N": {"count": 2, "shortest_Å": 2.2, "mean_Å": 2.26}, "Ta": {"count": 13, "shortest_Å": 2.66, "mean_Å": 3.17}}, "charge_e": 1.15, "volume_Å³": 14.4, "moment_μB": 0.0, "atoms_near": "N -2.17 0.06 0.38; N 0.28 -2.19 0.67; Ta 1.95 0.98 1.51; Ta -1.88 -1.99 -0.47; Ta -0.25 -0.94 -2.74; Ta -2.23 1.01 -1.59; Ta 0.86 -1.31 2.60; Ta 0.61 2.02 -2.20; Ta 2.45 -1.82 0.30; Ta -0.34 1.50 2.72; Ta -0.43 3.18 -0.01; Ta 2.78 0.32 -1.70; Ta -2.51 -0.69 2.37"}, "host_atoms_displaced_over_1_Å_at_the_start": {"N": 1, "Ta": 3}, "rise_in_the_cell's_pressure_on_insertion_GPa": 3.2, "estimated_change_at_a_relaxed_volume_eV": {"solution_energy": -0.22, "barrier": -0.08}, "at_the_top": {"neighbours": {"N": {"count": 1, "shortest_Å": 2.21, "mean_Å": 2.21}, "Ta": {"count": 10, "shortest_Å": 2.53, "mean_Å": 3.04}}, "charge_e": 0.48, "volume_Å³": 17.6, "moment_μB": 0.0, "atoms_near": "N 0.08 -1.68 1.43; Ta 2.32 0.80 -0.61; Ta -1.70 -1.34 -1.45; Ta -1.97 -1.08 1.54; Ta -0.30 2.50 -1.15; Ta 1.00 1.24 2.43; Ta 2.11 -1.51 1.32; Ta -3.05 1.19 -0.29; Ta -0.20 -3.35 0.28"}, "moving_most_across_the_top": "the guest", "at_the_end": {"neighbours": {"Ta": {"count": 12, "shortest_Å": 2.58, "mean_Å": 2.99}}, "charge_e": 0.68, "volume_Å³": 15.5, "moment_μB": 0.0}, "jump_Å": 3.24, "neighbours_left_behind": 9, "other_atoms_that_moved_over_1_Å": ["Ta 2.3", "Ta 1.7"], "band": [[0.0, 0.0], [0.1, 0.18], [0.1, 0.19], [0.1, 0.07], [0.4, 1.21], [0.7, 1.73], [1.5, 2.9], [2.5, 1.81], [2.9, 1.02], [3.1, 0.9], [3.2, 0.01]], "band's_warnings": ["neb_end_point"], "other_bands'_tops_eV": ["3.69", "1.75 (to no well)", "4.48 (unfinished)"], "moved_with_spin": false, "rise_in_the_cell's_pressure_from_start_to_top_GPa": 0.51}}], "run_times": ["a search for paths on the learned potential PET-MAD-S 1.6 (101 atoms): 4,138 s on 16 vCPUs (AMD EPYC).", "r²SCAN relaxations and elastic bands in our DFT code, for a guest in a void, 14 runs (101 atoms): 40 to 134 s each on one H100.", "searches for saddles and their ends with a learned potential, and not DFT, 6 runs (101 atoms): 15 to 39 s each on one shared H100.", "searches for lower electronic states, and single points in r²SCAN, PBEsol and RPBE, in our DFT code, 7 runs (100 to 101 atoms): 65 to 172 s each on one H100.", "r²SCAN relaxation of an element's crystal in our DFT code (2 atoms): 15 s on 8 vCPUs (AMD EPYC).", "PBEsol relaxation of an element's crystal in our DFT code (2 atoms): 10 s on 8 vCPUs (AMD EPYC).", "RPBE relaxation of an element's crystal in our DFT code (2 atoms): 11 s on 8 vCPUs (AMD EPYC).", "searches for lower electronic states, and single points in r²SCAN, PBEsol and RPBE, in our DFT code, 2 runs (100 atoms): 51 to 53 s each on one H200."]}